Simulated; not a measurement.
{"formula": "LaInO3", "space_group": "P6_3/mmc", "property": "surface energy and band edges", "of": {"face": "(1 0 -1 0)", "termination": "InO2, with La2O2 at 1.11 Å beneath it as cut"}, "method": {"name": "r²SCAN on a slab, with HSE06 for the band edges that are marked so", "program": "dft", "known_error": "In our tests on ten faces, ionisation energies were on average 0.4 eV off in HSE06 and 0.8 in r²SCAN, and up to 1.1 and 1.7 too low (MgO), and seven faces' affinities 0.3 and 0.4 eV off on average, and up to 0.9 and 1.2; the surface energy is untested."}, "notes": ["The band edges are the crystal's own, and leave out the face's states in the gap.", "The cut breaks 8.5 La–O (2.43 Å) and 4.2 In–O (2.22 Å) bonds per nm², for the two new faces together.", "The slab is bare and stoichiometric. A learned potential (PET-OMat) chose its cut and starting positions, from which r²SCAN relaxed it, with its middle held. A reconstruction may have been missed.", "The remaining notes are on the crystal's structure and ground state.", "The gap in r²SCAN is typically 20 to 30% too narrow, by our tests."], "structure": {"cell": {"a": 3.837, "c": 12.318}, "sites": [["La", "2a", 0, 0, 0], ["In", "2c", "1/3", "2/3", 0.25], ["O", "2b", 0, 0, 0.25], ["O", "4f", "1/3", "2/3", 0.0818]], "relaxed_in": "r²SCAN", "starting_structure": "a calculated one from the Alexandria database", "slab": {"atoms": 60, "thickness_A": 19.9, "surface_cell": {"a": 3.84, "b": 12.32, "gamma": 90.0}}}, "values": {"surface_energy_J_per_m2": 0.8, "ionisation_energy_eV": 5.93, "electron_affinity_eV": 3.21, "ionisation_energy_hse06_eV": 6.55, "electron_affinity_hse06_eV": 2.91, "gap_at_face_eV": 2.38, "filled_surface_states_above_valence_top_eV": 0.34, "tensile_surface_stress_averaged_over_directions_N_per_m": 1.1, "outer_atoms_move_out_from_slab_middle_A": {"In": -0.33, "O": -0.04}}, "ground_state": {"method": "r²SCAN", "program": "dft", "energy_above_hull_meV_per_atom": 30, "magnetic_order": "none"}, "notes_on_the_results": {"notes": ["The remaining notes are on the crystal's structure and ground state.", "The crystal lies 30 meV per atom above another structure of this formula, a measured one (COD 2013696) in space group Pnma."]}, "run_times": {"this_property": ["The learned potential PET-OMat, first guess at the structure, which DFT may not use (10 atoms): 10 s on 4 vCPUs (AMD EPYC).", "The learned potential PET-OMat, screening and relaxations of candidate slabs, 3 runs (at most 128 atoms): from 84 s (1 face) to 4.5 min (13 faces) on 16 vCPUs, summing to 8.0 min.", "r²SCAN relaxation in a fixed cell, 6 runs (cell with vacuum): from 32 s (40 atoms, 10 k-points, 5 steps) to 2.2 min (120 atoms, 6 k-points, 6 steps) on 16 vCPUs, summing to 6.1 min.", "r²SCAN single point, 8 runs: from 13 s (10 atoms, 96 k-points) to 2.4 min (10 atoms, 1,575 k-points) on 4 vCPUs (Intel Xeon), summing to 5.6 min.", "r²SCAN single point, 8 runs (cell with vacuum): from 23 s (80 atoms, 2 k-points) to 4.2 min (60 atoms, 75 k-points) on 16 vCPUs, summing to 9.9 min.", "r²SCAN single point with band energies, 3 runs (cell with vacuum): from 85 s (60 atoms, 12 k-points, bands at 21 k-points) to 3.1 min (120 atoms, 6 k-points, bands at 17 k-points) on 16 vCPUs (Intel Xeon), summing to 6.3 min.", "r²SCAN single point with band energies (10 atoms, 72 k-points, bands at 1 k-point): 5 s on 4 vCPUs (AMD EPYC).", "HSE06 single point with band energies (10 atoms, 72 k-points, bands at 1 k-point): 16 s on 16 vCPUs (AMD EPYC).", "HSE06 single point, 3 runs (cell with vacuum): from 73 s (60 atoms, 2 k-points) to 3.5 min (80 atoms, 2 k-points) on 16 vCPUs (Intel Xeon), summing to 6.2 min.", "Together these used 10 vCPU-hours.", "These runs were for 4 cuts of its faces together."]}}